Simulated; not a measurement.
{"property": "capture of carriers at a defect's level", "host": "3C-SiC", "formula": "SiC", "space_group": "F-43m", "defect": "an interstitial H", "symbol": "H_i", "level": "(0/-1)", "method": "Every value is calculated by DFT, and not measured, in our plane-wave PAW DFT code. Each is under its method's name: the screened hybrid HSE06; DD-r²SCAN, which is r²SCAN with a share of 1/ε∞ = 0.153 of unscreened exact exchange; the middle-range hybrid HISS; or plain r²SCAN, whose gap is too narrow. The cell has 216 sites, on r²SCAN's lattice, with a shifted 2×2×2 k-mesh and smooth cutoffs centred on 480 eV (HSE06 and HISS) and 510 eV (DD-r²SCAN and r²SCAN). Each charge's start came from a search of many sites, shapes and spins in r²SCAN and HSE06, on an earlier build. HSE06 relaxed those starts. To find two states that a downhill path joins, one charge's structure is then given the other charge and relaxed. Each method relaxed both states at those spins, and followed each along the line through the minima, with closed shells kept unpolarised. Lower electronic states were searched for at both minima's structures, and not at the other points. The points take a looser SCF tolerance than the default, which moved a test's energy by under 0.2 meV. Where the carrier leaves its orbital on the defect, the difference of the two curves is extended as a straight line. Levels have Kumagai and Oba's correction (Phys. Rev. B 89, 195205), and count from that method's own band edges. The ions beyond the cell are added, as a second vibration that a point charge displaces, to the relaxation energies, Huang–Rhys factors, light, barriers and cross-sections. Cross-sections follow Alkauskas, Yan and Van de Walle (Phys. Rev. B 90, 075202), on each method's anharmonic curves. All take HSE06's electron–phonon coupling with the bands within 26 meV of the edge, uncorrected for the cell's charge, and a point charge's Sommerfeld factor at HSE06's harmonic mean mass. That analysis is by our own code. There is no spin–orbit coupling, dispersion term, vibrational entropy or narrowing of the gap by vibrations.", "lab_check": {"result": "This kind missed most of the marks that were set before it was compared with measurements. Only its levels passed. The figures are HSE06's, mostly for Si, Ge and GaN, and no gate oxide or silicon nitride was checked.", "levels": "Passed in HSE06 and DD-r²SCAN, and missed in the other two. 55 of 57 were found, and missed by 0.13 eV on average (10% of the gap), and by up to 0.67. DD-r²SCAN's missed by 0.13, HISS's by 0.18 and r²SCAN's by 0.28. Differences within a host missed by 0.14 eV, which is 90% of their mean size, though those over 0.2 eV had the right sign in 93% of pairs. The only three in oxides (Ga₂O₃ and ZnO) were all about 0.4 eV too shallow (34 to 71% of their depth). HSE06's gaps of GaN and AlN are 8% too narrow, and the other hybrids' 5 to 16% too wide. Oxides' gaps may be further off.", "relaxation_energies": "Missed. 20 were too large by 0.17 eV on average (53% of the measured mean), as an offset and not a factor, and the other hybrids' were larger still. In GaN about 0.07 eV of that comes from how the measured ones are defined. Changes within a host were good to 28%, and those over 0.1 eV had the right sign in 96% of pairs. Ten phonon energies were 37% too low, largely as they leave out the ions beyond the cell.", "light": "Missed. All 16 energies were too low, by 0.45 eV on average (17%; DD-r²SCAN's missed by 12% and HISS's by 11%) and by up to 1.3 in ZnO, though changes over 0.2 eV within a host all had the right sign. Ten widths in GaN were within 11% on average, but their order was unreliable.", "cross_sections": "Missed badly. 30 of 44 got a value. The 16 that release under three times their relaxation energy were off by a median factor of 10, and by up to 10⁵. The other 14 were off by a median factor of about 6,000, and by up to 10¹⁰ or more, nearly all too low, as were all 7 at attractive centres.", "barriers": "Missed. The cross-sections' own had a value for only 11, which missed by 0.02 eV on average, or as much as their size. Of the 16 classical barriers on the curves, 8 were under 0.1 eV, and the rest were 0.12 to 2.3 eV. So a high barrier or a small cross-section here doesn't show that the real capture is slow."}, "known_error": "A random sample, of 69 levels of 25 defects, was repeated in HSE06 in a cell about twice as large, at one k-point. In gaps over 2 eV the levels moved by 0.3% of the gap on average, the relaxation energies by 1.5% of their mean and the barriers by 5% of theirs. In narrower gaps those were 1.3%, 7% and 27%, the last mostly in a few cases. Cross-sections typically moved under twofold, but at worst by over 10⁵ (in Ge). By the later, fuller set of those repeats, about one in nine distances between the minima, and one in seven Huang–Rhys factors, moved by 10% or more. Searching 26 crossings in all coordinates changed their barriers by about 20% of their mean, and lowered 5 by over 0.1 eV. In a small cell, VASP's HSE06 repeated 172 sums of the two relaxation energies to 0.3% of their mean in the wider gaps, and to 0.5% in the narrower. In one more it ended in another electronic state, and was 55% higher. A barrier that rests on an extended curve is rough. Searching 61 defects again, with three times the random moves, found a lower state at 7 of their 183 stable charges (4%).", "definitions": "Q is the mass-weighted distance along the straight line from the higher charge's minimum (x = 0) to the lower's (x = 1). A charge's relaxation energy is its energy at the other's structure above its own minimum. Its phonon energy is from the cell's curvature along Q about that minimum, and its Huang–Rhys factor counts the phonons in its relaxation. A barrier on the curves is the least classical energy at which the two states meet, with the carrier at its band's edge. Tunnelling or a crossing off the line can make a real activation energy far lower, and a repulsive centre's field adds to it. Marcus's is (released − λ)²/4λ, for the mean relaxation energy λ, where the two are within twofold. A capture is inverted if it releases more than the final charge's relaxation energy. Light's energies are vertical ones, between the level and that band's edge. They're given where they lie in the gap and both charges keep the carrier on the defect, and don't show that it glows. A width is at half height, for a Gaussian. It takes one vibration along the line for all those in the cell, and so is narrower than they would give wherever soft and stiff ones both take part. A cross-section is for direct capture by many phonons alone, into one final structure, and is the coefficient over √(3kT/m), with the density-of-states mass. It leaves out capture through excited or hydrogen-like states, other vibrations, Auger capture and light, so a real one can be far larger. The carrier is taken to be in its band, though many oxides trap holes by themselves. A host's atom between the sites, with an empty site beside it, has sometimes just swung aside by about 1 Å, with its bonds whole. A small v is a vacancy.", "band_gap_eV": {"HSE06": 2.23, "DD-r²SCAN": 2.6, "HISS": 2.75, "r²SCAN": 1.72}, "level_above_valence_band_eV": {"HSE06": 1.03, "DD-r²SCAN": 1.16, "HISS": 1.3, "r²SCAN": 0.66}, "distance_between_the_minima_u½Å": {"HSE06": 0.93, "DD-r²SCAN": 0.95, "HISS": 0.99, "r²SCAN": 0.88}, "longest_move_of_an_atom_Å": {"HSE06": 0.08, "DD-r²SCAN": 0.08, "HISS": 0.08, "r²SCAN": 0.07}, "part_of_each_relaxation_energy_from_ions_beyond_the_cell_eV": 0.08, "states": [{"charge": 0, "net_spin_μB": 1, "structure_in_HSE06": "One H lies between the sites, with 4 Si at 1.89 Å and 6 C at 2.20 Å.", "relaxation_energy_eV": {"HSE06": 0.51, "DD-r²SCAN": 0.53, "HISS": 0.61, "r²SCAN": 0.45}, "phonon_energy_meV": {"HSE06": 65, "DD-r²SCAN": 65, "HISS": 67, "r²SCAN": 64}, "Huang_Rhys_factor": {"HSE06": 7.4, "DD-r²SCAN": 7.6, "HISS": 8.5, "r²SCAN": 6.4}}, {"charge": -1, "net_spin_μB": 0, "structure_in_HSE06": "One H lies between the sites, with 4 Si at 1.81 Å.", "relaxation_energy_eV": {"HSE06": 0.5, "DD-r²SCAN": 0.52, "HISS": 0.59, "r²SCAN": 0.44}, "phonon_energy_meV": {"HSE06": 65, "DD-r²SCAN": 66, "HISS": 68, "r²SCAN": 65}, "Huang_Rhys_factor": {"HSE06": 7.0, "DD-r²SCAN": 7.3, "HISS": 8.2, "r²SCAN": 6.2}}], "electron_capture": {"reaction": "H_i(0) + e⁻ → H_i(-1)", "centre": "neutral", "energy_released_eV": {"HSE06": 1.19, "DD-r²SCAN": 1.44, "HISS": 1.45, "r²SCAN": 1.07}, "Marcus's_barrier_eV": {"HSE06": 0.23, "DD-r²SCAN": 0.39, "HISS": 0.3, "r²SCAN": 0.22}, "emitted_light_eV": {"HSE06": 0.7, "DD-r²SCAN": 0.92, "HISS": 0.86, "r²SCAN": 0.63}, "its_width_at_0_K_eV": {"HSE06": 0.43, "DD-r²SCAN": 0.45, "HISS": 0.48, "r²SCAN": 0.41}, "absorbed_light_that_frees_the_carrier_eV": {"HSE06": 1.71, "DD-r²SCAN": 1.97, "HISS": 2.06, "r²SCAN": 1.51}, "direct_multiphonon_cross_section_at_300_K_cm²": {"HSE06": 5.4e-16, "DD-r²SCAN": 4.5e-17, "HISS": 1.7e-16, "r²SCAN": 8.6e-16}, "its_range_among_the_hybrids_in_decades": 1.1, "in_HSE06": {"coupling_eV_per_u½Å": 0.15, "coupling_taken_at": "H_i(-1)", "Sommerfeld_factor_at_300_K": 1.0, "coefficient_at_300_K_cm³_per_s": 1.1e-08, "cross_section_cm²": {"150 K": 5.6e-16, "450 K": 7e-16}, "its_activation_energy_near_300_K_eV": 0.01}}, "hole_capture": {"reaction": "H_i(-1) + h⁺ → H_i(0)", "centre": "attractive", "energy_released_eV": {"HSE06": 1.03, "DD-r²SCAN": 1.16, "HISS": 1.3, "r²SCAN": 0.66}, "barrier_rests_on_an_extended_curve_in": "DD-r²SCAN, HISS and r²SCAN", "barrier_on_the_curves_eV": {"r²SCAN": 0.03}, "Marcus's_barrier_eV": {"HSE06": 0.14, "DD-r²SCAN": 0.19, "HISS": 0.21, "r²SCAN": 0.03}, "emitted_light_eV": {"HSE06": 0.52, "DD-r²SCAN": 0.63, "HISS": 0.7, "r²SCAN": 0.21}, "its_width_at_0_K_eV": {"DD-r²SCAN": 0.46, "HISS": 0.49}, "absorbed_light_that_frees_the_carrier_eV": {"HSE06": 1.53, "DD-r²SCAN": 1.69, "HISS": 1.9, "r²SCAN": 1.1}, "doubts_on_the_cross_section": "The coupling along the line is very weak, as it is where symmetry forbids it, so other vibrations, or a band just past the edge, may carry the capture. An attractive centre often captures much faster through its hydrogen-like states.", "direct_multiphonon_cross_section_at_300_K_cm²": {"HSE06": 7.1e-21, "DD-r²SCAN": 2.7e-21, "HISS": 2.2e-21, "r²SCAN": 4.2e-20}, "its_range_among_the_hybrids_in_decades": 0.5, "in_HSE06": {"coupling_eV_per_u½Å": 0.0, "coupling_taken_at": "H_i(0)", "Sommerfeld_factor_at_300_K": 11.0, "coefficient_at_300_K_cm³_per_s": 6.3e-14, "cross_section_cm²": {"150 K": 1.2e-20, "450 K": 6.3e-21}, "its_activation_energy_near_300_K_eV": -0.01}}, "agreement_between_methods": {"the_level_lies": {"in the gap's lower half": "HSE06, DD-r²SCAN, HISS and r²SCAN"}, "the_lower_barrier_on_the_curves_is": {"the hole's": "HSE06, DD-r²SCAN, HISS and r²SCAN"}, "the_electron's_capture_is": {"inverted": "HSE06, DD-r²SCAN, HISS and r²SCAN"}, "the_hole's_capture_is": {"inverted": "HSE06, DD-r²SCAN, HISS and r²SCAN"}, "range_of_λ_among_the_hybrids_as_percent_of_its_mean": 18}, "atoms_in_HSE06": {"orbital_that_takes_the_carrier": "By Löwdin's projections at x = 0.5 and one k-point, which can make like atoms differ, it has 35% on H1 (mostly s), and 4% on the half of the atoms that is furthest from the defect.", "bonds_and_near_distances_that_change_most_Å_from_0_to_-1": ["C7–Si1 1.888 → 1.941", "C10–Si4 1.888 → 1.941", "Si2–C8 1.888 → 1.941", "C9–Si3 1.888 → 1.941", "Si5–C1 1.881 → 1.861", "C2–Si6 1.881 → 1.861"], "columns": "atom | place at x = 0, in Å from the defect's middle | move to x = 1, in Å | moments at x = 0 and 1, in μB | Bader charges likewise", "nearest_atoms": ["H1 | 0.00 0.00 0.00 | 0.00 0.00 0.00 | 0.23 0.00 | -0.22 -0.71", "Si1 | -1.09 -1.09 1.09 | 0.04 0.04 -0.04 | 0.05 0.00 | 2.83 2.85", "Si2 | 1.09 -1.09 -1.09 | -0.04 0.04 0.04 | 0.05 0.00 | 2.83 2.85", "Si3 | -1.09 1.09 -1.09 | 0.04 -0.04 0.04 | 0.05 0.00 | 2.83 2.85", "Si4 | 1.09 1.09 1.09 | -0.04 -0.04 -0.04 | 0.05 0.00 | 2.83 2.85", "C1 | -2.20 0.00 0.00 | -0.03 0.00 0.00 | 0.04 0.00 | -2.81 -2.84", "C2 | 0.00 0.00 2.20 | 0.00 0.00 0.03 | 0.04 0.00 | -2.81 -2.84", "C3 | 2.20 0.00 0.00 | 0.03 0.00 0.00 | 0.04 0.00 | -2.81 -2.85", "C4 | 0.00 -2.20 0.00 | 0.00 -0.03 0.00 | 0.04 0.00 | -2.81 -2.85", "C5 | 0.00 0.00 -2.20 | 0.00 0.00 -0.03 | 0.04 0.00 | -2.81 -2.84", "C6 | 0.00 2.20 0.00 | 0.00 0.03 0.00 | 0.04 0.00 | -2.81 -2.85", "Si5 | -3.27 1.09 1.09 | 0.00 0.00 0.00 | 0.01 0.00 | 2.86 2.86", "Si6 | 1.09 -1.09 3.27 | 0.00 0.00 0.00 | 0.01 0.00 | 2.86 2.86", "C7 | -2.18 -2.18 2.18 | 0.01 0.01 -0.01 | 0.01 0.00 | -2.85 -2.84", "C8 | 2.18 -2.18 -2.18 | -0.01 0.01 0.01 | 0.01 0.00 | -2.85 -2.84", "C9 | -2.18 2.18 -2.18 | 0.01 -0.01 0.01 | 0.01 0.00 | -2.85 -2.84", "C10 | 2.18 2.18 2.18 | -0.01 -0.01 -0.01 | 0.01 0.00 | -2.85 -2.84"]}, "curves_in_HSE06": {"columns": "x | Q in u½Å | the cell's energy in eV above its own minimum, of H_i(0) | of H_i(-1). Brackets mark a point that the curve leaves out, as one charge's electrons are changing their state there or before it, and a dash one that wasn't obtained.", "points": ["-2.44 | -2.27 | 2.599 | (4.234)", "-1.79 | -1.67 | 1.400 | 2.870", "-1.17 | -1.09 | 0.600 | 1.806", "-0.57 | -0.53 | 0.140 | 0.980", "0.00 | 0.00 | 0.000 | 0.416", "0.25 | 0.23 | 0.027 | 0.238", "0.50 | 0.47 | 0.109 | 0.108", "0.75 | 0.70 | 0.244 | 0.027", "1.00 | 0.93 | 0.433 | 0.000", "1.57 | 1.46 | 1.059 | 0.148", "2.13 | 1.99 | (1.560) | 0.612", "2.70 | 2.51 | – | 1.411", "3.27 | 3.05 | – | 2.611"]}, "host_crystal": {"primitive_cell_Å": ["2.1783 -2.1783 0.0000", "-2.1783 0.0000 -2.1783", "2.1783 2.1783 0.0000"], "supercell_matrix": [[-3, 0, 3], [-3, 0, -3], [-3, -6, -3]], "nearest_image_Å": 13.1, "means_over_directions_in_r²SCAN": {"optical_permittivity": 6.55, "static_permittivity": 9.86, "mean_longitudinal_optical_phonon_meV": 121}, "masses_of_one_band_and_valley_in_HSE06": {"electron": {"density_of_states": 0.32, "harmonic_mean": 0.28}, "hole": {"density_of_states": 1.7, "harmonic_mean": 0.46}}}, "notes_on_the_results": {"notes_with_values_in_HSE06_unless_they_name_another_method": ["This H_i(0) lies 0.07 eV above the lowest that was found at that charge, and so is metastable. The level between the two charges' lowest states is at 1.11 eV from the valence band's edge.", "H_i(0) is never the lowest charge (a negative U), by at least 0.63 eV: +1 and -1 are equal at 1.74 eV from the valence band's edge."]}, "run_times": ["HSE06 relaxation and search for lower electronic states in our DFT code, 4 runs (217 atoms): 31 to 42 s each on one H100.", "HSE06 in our DFT code: both charges' relaxations, the points of both curves, and the searches for lower electronic states (217 atoms): 280 s on one H100.", "HSE06 relaxation of the perfect supercell, and band edges in the primitive cell, in our DFT code (216 atoms): 25 s on one H100.", "HSE06 electron–phonon couplings with the band edges in our DFT code (217 atoms): 192 s on one H100.", "DD-r²SCAN in our DFT code: both charges' relaxations, the points of both curves, and the searches for lower electronic states (217 atoms): 365 s on one H100.", "DD-r²SCAN relaxation of the perfect supercell, and band edges in the primitive cell, in our DFT code (216 atoms): 21 s on one H100.", "HISS in our DFT code: both charges' relaxations, the points of both curves, and the searches for lower electronic states (217 atoms): 332 s on one H100.", "HISS relaxation of the perfect supercell, and band edges in the primitive cell, in our DFT code (216 atoms): 33 s on one H100.", "r²SCAN in our DFT code: both charges' relaxations, the points of both curves, and the searches for lower electronic states (217 atoms): 1,882 s on 32 vCPUs (AMD EPYC 9755).", "r²SCAN relaxation of the perfect supercell, and band edges in the primitive cell, in our DFT code (216 atoms): 54 s on 32 vCPUs (AMD EPYC 9755)."]}